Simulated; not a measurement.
{"formula": "Nb2CuSb3", "space_group": "P-4m2", "property": "relaxed structure and formation energy", "method": {"name": "r²SCAN", "program": "dft", "known_error": "On compounds other than oxides and halides in our tests, it missed measured formation enthalpies by 0.06 eV per atom and volumes by 1.6% on average. Its competing phases and elements may have used any of our builds. Put on one zero, their energies agreed within 0.13 meV per atom in nine of ten, but about one magnetic run in fifty ended in another state."}, "notes": ["A learned potential took the relaxation's first steps, and DFT finished it. No distortion of lower symmetry was looked for, except any that an order of spins or orbitals brings, so the crystal may be unstable against one.", "The values with spin–orbit coupling rest on a further run, with no atom moved. All the others leave it out.", "The hull is built from a list of measured and predicted phases of these elements, in the same method. Most of those were relaxed by a learned potential and then loosely by DFT, which in a few left the potential's cell as it was.", "In our tests the cohesive energies of 22 transition metals missed by 0.4 eV per atom on average, and a compound carries its elements' errors in proportion.", "The states at the Fermi level are averaged over about 0.1 eV.", "A label such as Sb1 counts that element's sites, in the structure's order.", "The formation energy is relative to bcc Nb, fcc Cu and rhombohedral Sb.", "Our list of phases has no other structure of this formula, so none was compared."], "structure": {"cell": {"a": 3.761, "c": 8.412}, "sites": [["Nb", "2g", 0, 0.5, 0.2592], ["Cu", "1a", 0, 0, 0], ["Sb", "1b", 0.5, 0.5, 0], ["Sb", "2g", 0, 0.5, 0.6172]], "relaxed_in": "r²SCAN", "before_relaxation": {"source": "a calculated one from the Alexandria database", "space_group": "P-4m2", "cell": {"a": 3.784, "c": 8.433}, "sites": [["Nb", "2g", 0, 0.5, 0.2595], ["Cu", "1a", 0, 0, 0], ["Sb", "1b", 0.5, 0.5, 0], ["Sb", "2g", 0, 0.5, 0.6171]]}}, "values": {"formation_energy_eV_per_atom": -0.218, "energy_above_hull_meV_per_atom": 60, "cohesive_energy_eV_per_atom": 4.28, "band_gap_eV": 0.0, "states_at_fermi_level_per_eV_per_atom": 0.55, "unenhanced_sommerfeld_coefficient_mJ_per_K2_per_mol_of_atoms": 1.29, "density_g_per_cm3": 8.58, "volume_Å3_per_atom": 19.83, "magnetic_order": "none", "formation_energy_with_spin_orbit_eV_per_atom": -0.217, "band_gap_with_spin_orbit_eV": 0.0, "states_at_fermi_level_with_spin_orbit_per_eV_per_atom": 0.55, "dimensions_of_bonding": 3, "is_polar": false, "nearest_neighbours_Å": {"Cu–Sb": 2.66, "Nb–Sb": 2.86}, "neighbours": {"Nb": "7 Sb (4 at 2.86, 2 at 2.88 and 1 at 3.01 Å) and 2 Cu at 2.88 Å", "Cu": "4 Sb at 2.66 Å and 4 Nb at 2.88 Å", "Sb1": "4 Cu at 2.66 Å and 4 Nb at 2.88 Å", "Sb2": "5 Nb (4 at 2.86 and 1 at 3.01 Å) and 4 Sb at 3.31 Å"}, "shortest_distances_of_other_pairs_Å": {"Nb–Nb": 3.76, "Cu–Cu": 3.76}, "lowest_mixture_of_other_formulas": [{"formula": "NbSb2", "space_group": "C2/m", "share_of_atoms": 0.583, "formation_energy_eV_per_atom": -0.319, "structure_is_from": "the Materials Project"}, {"formula": "Nb5Sb4", "space_group": "I4/m", "share_of_atoms": 0.25, "formation_energy_eV_per_atom": -0.367, "structure_is_from": "the Materials Project"}, {"formula": "Cu", "share_of_atoms": 0.167}], "energy_above_that_mixture_meV_per_atom": 60}, "notes_on_the_results": {"notes": ["No lower state came from starting with parallel or opposed spins."]}, "run_times": {"relaxation_and_ground_state": ["The learned potential PET-MAD, first guess at the structure, which DFT may not use (6 atoms): 10 s on 4 vCPUs (AMD EPYC).", "r²SCAN single point, 13 runs: from 8 s (6 atoms, 300 k-points, light settings) to 64 s (12 atoms, 150 k-points, spin-polarised, light settings) on 4 vCPUs (Intel Xeon), summing to 4.7 min.", "r²SCAN single point (12 atoms, 192 k-points, spin-polarised, light settings): 26 s on 16 vCPUs (Intel Xeon).", "r²SCAN relaxation (6 atoms, 294 k-points, 5 steps): 22 s on 4 vCPUs (Intel Xeon).", "r²SCAN single point with band energies (6 atoms, 384 k-points, bands at 186 k-points): 24 s on 4 vCPUs (Intel Xeon).", "r²SCAN single point with density of states (6 atoms, 144 k-points, 1,152-point k-mesh for the density of states): 16 s on 4 vCPUs (Intel Xeon).", "r²SCAN+SOC single point with density of states (6 atoms, 144 k-points, 1,152-point k-mesh for the density of states): 24 s on 16 vCPUs (Intel Xeon).", "Together these used 37 vCPU-minutes."]}}